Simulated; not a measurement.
{"formula": "Ru4Al3B2", "space_group": "P4/mmm", "property": "barrier to an atom's migration", "of": {"atom": "B", "mechanism": "vacancy", "path": "the easiest"}, "method": {"name": "r²SCAN in a supercell, on paths from nudged elastic bands in the learned potential PET-MAD", "program": "The DFT code, with UPET 0.3.1 and ASE 3.30 for the paths", "known_error": ""}, "notes": ["The barrier is the least energy, above the lowest form of one isolated vacancy, at which the hops that were found join into an endless path. The energy to make the vacancy, its binding to other defects, and zero-point motion are left out.", "The supercell has 72 atoms and repeats every 10.3 Å, with the crystal's lattice held. The vacancy is neutral, since the crystal is a metal.", "The potential's own figures and the size corrections come from structures that the learned potential PET-MAD relaxed and DFT didn't. The potential was trained on r²SCAN.", "Each energy has its own size correction, for the strain between the defect and its periodic copies, which the potential finds in a cell of 288 atoms.", "The search follows a limited number of forms and hops, and can miss a lower path.", "Fixed settings of the search for hops, unless a run says otherwise: BFGS relaxes the defect's forms to 0.015 eV/Å or for 150 steps, whichever comes first. Each hop is first relaxed halfway along, in up to 5 of the roomiest ways past the atoms in between. Only hops that may bear on a barrier, and a few more, get a band, by one of those ways. Another way gets one only if its middle lies below that band's top, so a lower way can be missed. A band starts with 5 to 9 images between its ends, and has springs of 1 eV/Å² and the improved tangent. FIRE moves it to 0.3 eV/Å or for 25 steps, and then, with its top image climbing and looser limits for the others, to 0.04 eV/Å or for 80 steps. A band that passes a resting place is split there. A top image that hasn't settled is then moved on its own, by BFGS. A hop is given up if its ends relax to other places, if over 0.12 eV/Å is left on its top image, or if an atom jumps over 2.2 Å between images. In a larger cell BFGS relaxes each form and saddle to 0.01 eV/Å or for 110 steps, with a saddle kept from moving along its unstable mode, or along its band if none is found. It counts as lost there if its fastest atom's distance to one of its 4 nearest neighbours changes by over 0.3 Å. Any band still running 120 minutes into the search is stopped, and so is any relaxation at 180 minutes.", "Fixed settings of the denser bands in PET-MAD: up to 12 hops that still have no saddle, and may decide the easiest path or the barrier that was asked for, get such bands from two starts, and keep the lower. Those have 7 to 35 images between their ends, whatever number the run has set, and springs of 5 eV/Å². FIRE moves them whole for up to 250 steps, and only then do their top images climb, by BFGS. They are given up 220 minutes into the search, and in this potential the search's other two limits on time are 180 minutes longer than usual.", "Fixed settings of DFT's correction of a hop: it takes up to 10 quasi-Newton steps, which start from the potential's force constants and move no atom over 0.2 Å. They end once the next is predicted to change the energy by under 0.02 eV, or 0.06 after the last that is allowed, and that change is added. A saddle whose first forces reach 0.15 eV/Å (rms) is also tested by a step off it, if any step is left."], "values": {"barrier_eV": 2.26, "path_crosses_the_crystal": "along c", "hops_calculated_in_DFT": [{"between": "two B sites", "length_Å": 2.93, "direction": "along c", "saddle_above_the_lowest_form_eV": 2.26}], "neighbours_of_the_moving_atom": {"at_the_limiting_saddle": "3 Ru at 1.90 to 1.97 Å and 2 Al at 2.34 Å", "nearest_other_atom_there": "Al at 3.17 Å", "nearest_Ru_there_had_they_not_moved": "1.60 to 1.90 Å", "nearest_Ru_when_it_is_on_its_lattice_site": "6 at 2.14 to 2.26 Å"}, "size_correction_in_the_barrier_eV": -0.06, "by_the_learned_potential_alone": {"barrier_eV": 2.15, "energies_along_the_limiting_hop_without_size_correction_eV": [0.01, 0.92, 1.94, 2.2, 1.9, 0.84, 0.01], "limiting_hop_bows_by_Å": 0.4}}, "structure": {"cell": {"a": 8.484, "c": 2.926}, "sites": [["Ru", "4j", 0.3239, 0.3239, 0], ["Ru", "4l", 0.2551, 0, 0], ["Al", "1b", 0, 0, 0.5], ["Al", "1d", 0.5, 0.5, 0.5], ["Al", "4o", 0.1536, 0.5, 0.5], ["B", "4k", 0.1942, 0.1942, 0.5]], "relaxed_in": "r²SCAN", "starting_structure": "a calculated one from the Materials Project"}, "ground_state": {"method": "r²SCAN", "program": "dft", "energy_above_hull_meV_per_atom": 0, "magnetic_order": "none"}, "notes_on_the_results": {"notes": ["For the vacancy, DFT's energy is that of a structure which the potential relaxed and DFT didn't, since DFT's forces on it were already small.", "On the potential's vacancy and saddle, r²SCAN found forces of 0.09 eV/Å (rms). Relaxing the saddle in r²SCAN moved atoms by up to 0.03 Å. That took 1 step for the saddle.", "Of 8 candidate hops, the potential has a finished band for 7. With no correction for the cell's size, it has the limiting hop's top at 2.20 eV. The lowest hops that this calculation left to the potential are one of 3.29 Å along a, with its top at 4.02 eV; one of 5.19 Å along a, at 4.13 eV; one of 6.15 Å in the ab plane, at 4.29 eV. Those with no finished band include one of 5.50 Å, whose roughly relaxed middle lies at 3.72 eV.", "Joining hops into one network in all three directions takes 3.93 eV, by a calculation that rests partly on structures which only the potential relaxed.", "In the supercell the potential has 2.20 eV for the saddle that limits its own easiest path, and on the same structures, with no atom moved, a second potential, PET-OMat, has 2.24 eV."]}, "run_times": {"this_property": ["The learned potential PET-MAD, relaxations and nudged elastic bands for a vacancy's hops, then single points of the smaller cell in PET-OMat (71 atoms, at least 7 paths, minima and saddles relaxed again with 287 atoms): 47 min on 16 vCPUs (AMD EPYC).", "The learned potential PET-MAD, finite-difference Hessian to precondition DFT's steps, 2 runs (71 atoms): 49 to 58 s each on 4 vCPUs (Intel Xeon).", "r²SCAN single point, 3 runs (71 atoms, 4×4×4 k-mesh): 45 to 54 s each on 16 vCPUs (AMD EPYC), summing to 2.5 min.", "Together these used 13 vCPU-hours."]}}